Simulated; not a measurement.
{"property": "migration barrier of a dopant or an impurity", "host": "Cu2O", "host_structure": "cuprite", "guest": "F", "defect": "interstitial F", "charge": -1, "unpaired_electrons": 0, "choice_of_charge": "A rough first look in r²SCAN tried the charges +1 and −1, and set aside +1, for which it had no lowest form that held its carriers. This one was taken as the only one left. It needn't be the stable one at a given Fermi level.", "definition": "The highest point of the lowest path that was found on which the guest can travel without end in at least one direction, counted from the defect's lowest form (a form is a relaxed local minimum), at a fixed charge and spin. As for diffusion in equilibrium, the path needn't pass through that form, though a guest that starts there has to get out of it first. The guest may take a host atom's site while that atom stays beside it (within 3.3 Å for the lowest form, unless the path has a lower one, and about 4.7 Å on the way, or 0.3 Å more in the larger cell). It leaves out the energy to form the defect, and any trapping at others.", "method": "Plane-wave PAW DFT in our DFT code, on the host's r²SCAN lattice, with the supercell fixed and all atoms free. Forms were relaxed from many starts and joined by climbing-image elastic bands, in r²SCAN at 420 eV, in 96 sites with one mean-value k-point. The search then went on from its low forms and hops in 192 sites with one mean-value k-point. In all it took 42 relaxations and 26 bands in r²SCAN. r²SCAN's barrier is from single points on the deciding structures, at 520 eV with 2×2×2 k-points. HSE06's adds to each of those the change from r²SCAN to HSE06 in the 96-site cell, where both relaxed the forms and the bands. HSE06 had no search of its own. The barrier has no spin polarisation. Single points at 420 eV, with the searches' k-points, then tested the lowest form and the highest saddle against r²SCAN's triplet and, if that lay under 2.5 eV above, against a start with opposite spins. Warnings about magnetism can come from those. A charged cell has a uniform background, and no correction, which would nearly cancel in a barrier. There is no zero-point, thermal, spin–orbit or added dispersion term.", "known_errors": "Against measured barriers of interstitials, r²SCAN missed 13 in covalent semiconductors, mostly silicon, by 0.11 eV on average (at worst 0.75 too low); 5 of H, Li and He in TiO₂, SnO₂ and In₂O₃ by 0.42 eV on average (at worst 1.15 too low); and 10 loosely measured ones, most in nitrides, by 0.43 eV on average (at worst 1.15 too low). HSE06 did about as well. None was of a halogen or in HfO₂, ZrO₂ or Al₂O₃, and a measured barrier can include trapping or be along a harder direction. The search can miss a lower form or path. A second one, with other random starts and twice the effort, moved 3 of 97 barriers by over 0.1 eV. VASP, on the same structures, came within 0.02 eV of 18 r²SCAN barriers of closed-shell defects in hosts with a gap, on average, and 0.11 at worst.", "doubts": ["Some of these results are doubtful; see the notes after them."], "migration_barrier_eV": {"r2SCAN": 0.25, "HSE06": 0.23}, "r2SCAN_barrier_is_for_travel": "in all three dimensions", "directions": {"about": "These are r²SCAN's as relaxed, and those by extent count from form A. Directions and planes are in the conventional cell, and stand for their equivalents, which together may span more dimensions than one path does. All but the lowest had a lighter search, and so are upper bounds.", "r2SCAN_barriers_by_extent_of_travel_eV": {"in all three dimensions": 0.25}}, "path": {"about": "Structures and energies here are r²SCAN's as relaxed, before the final single points, and energies count from form A. A letter stands for all of a form's copies by symmetry, and a hop may be taken either way. Up to five of the lowest forms are listed, with those on the path. Other atoms than those named may lie well off their sites.", "forms": {"A": {"r2SCAN_energy_eV": 0.0, "is": "F between the sites. Nearest to the guest are 4 Cu at 2.11 to 2.12 Å and 2 O at 2.56 Å."}}, "hops": [{"hop": 1, "between": ["A", "A"], "largest_moves": "F by 2.1 Å", "r2SCAN_energies_along_it_eV": [0.0, 0.04, 0.15, 0.25, 0.23, 0.08, 0.03, 0.0], "is_the_highest": true}], "a_sequence_of_hops_that_repeats": [1], "at_the_highest_saddle": "Nearest to the guest are 2 Cu at 2.03 Å and 2 Cu at 2.43 Å."}, "r2SCAN_as_relaxed_by_sites_in_the_supercell_eV": {"96": 0.17, "192": 0.26, "96, for the larger cell's form and saddle": 0.17}, "structures": {"about": "The cells are the host's r²SCAN ones. The atoms are those within 4.5 Å of the guest, in Å from it, as r²SCAN relaxed them. The saddle needn't lie beside the lowest form.", "space_group": "Pn-3m (224)", "conventional_cell_ang": [[4.246, 0.0, 0.0], [0.0, 4.246, 0.0], [0.0, 0.0, 4.246]], "supercell_ang": [[8.491, 8.491, 8.491], [-8.491, 8.491, -8.491], [-8.491, 8.491, 8.491]], "lowest_form": ["F 0.00 0.00 0.00", "Cu 1.09 1.45 -1.08", "Cu -1.11 -1.45 -1.08", "Cu 1.08 -1.45 1.10", "Cu -1.10 1.45 1.10", "O -0.01 2.56 0.01", "O -0.02 -2.56 0.02", "O 2.05 0.13 -2.04", "O -2.06 -0.13 -2.04", "O 2.04 -0.13 2.06", "O -2.06 0.13 2.06", "Cu 1.05 -1.00 -3.10", "Cu 3.11 -1.00 -1.05", "Cu -1.07 1.00 -3.10", "Cu 3.11 1.00 1.07", "Cu 1.05 1.00 3.12", "Cu -3.12 1.00 -1.05", "Cu -1.07 -0.99 3.12", "Cu -3.12 -1.00 1.07", "Cu 1.10 -3.45 -1.10", "Cu -1.12 3.45 -1.10", "Cu 1.10 3.45 1.12", "Cu -1.13 -3.45 1.13"], "highest_saddle": ["F 0.00 0.00 0.00", "Cu -0.05 1.24 1.61", "Cu 0.05 -1.61 -1.24", "Cu 2.05 0.74 -1.08", "Cu -2.05 1.08 -0.74", "O 1.15 -0.41 -2.24", "O -1.15 2.24 0.41", "O 1.06 -0.05 2.48", "O -1.06 -2.48 0.05", "Cu 2.04 -1.17 1.37", "Cu -2.04 -1.37 1.17", "Cu -0.08 3.13 -0.77", "Cu 0.08 0.77 -3.13", "O 2.94 1.87 0.11", "O -2.94 -0.11 -1.87", "Cu -0.02 -3.44 1.20", "Cu 0.02 -1.20 3.44", "O 3.00 -2.28 0.23", "O -3.00 -0.23 2.28", "Cu 2.00 3.00 1.24", "Cu -2.00 -1.24 -3.00", "Cu 2.04 -3.41 -0.88", "Cu -2.04 0.88 3.41", "Cu 2.24 -1.43 -3.25", "Cu -2.24 3.25 1.43", "Cu 2.15 0.97 3.51", "Cu -2.15 -3.51 -0.97", "Cu 4.08 0.88 1.17", "Cu -4.08 -1.17 -0.88", "Cu 4.12 -1.27 -0.83", "Cu -4.12 0.83 1.28"]}, "notes_on_the_results": {"doubts": ["The lowest form's or the saddle's largest moves, in the smaller cell and then in HSE06, add up to over 0.8 Å, so HSE06's value is less sure."]}, "warnings_in_any_run_including_those_set_aside": {"cutoff_below_recommended": "The cutoff of 420 eV is below the recommended 500 eV.", "neb_end_point": "The last end point is at least 0.009 eV higher than another geometry on the same side of the energy maximum, so the barrier from this end point is underestimated.", "lost_moment": "An atom or the cell lost its initial magnetic moment."}, "run_times": ["a first look at one charge, with several r²SCAN relaxations side by side, in our DFT code (97 atoms): 284 s on 16 vCPUs (AMD EPYC).", "a stretch of the search, which is many r²SCAN relaxations and elastic bands, in our DFT code, 4 runs (97 to 193 atoms): 634 to 8,652 s each on 16 vCPUs (AMD EPYC).", "r²SCAN single point, in our DFT code, 2 runs (97 atoms): 38 to 46 s each on 16 vCPUs (AMD EPYC).", "r²SCAN single point, at the higher cutoff and on the finer mesh, in our DFT code, 2 runs (193 atoms): 298 to 359 s each on 16 vCPUs (AMD EPYC).", "relaxations in r²SCAN and then in HSE06, in our DFT code (97 atoms): 159 s on 16 vCPUs (AMD EPYC).", "elastic bands in r²SCAN and then in HSE06, with their ends' relaxations, in our DFT code (97 atoms): 1,089 s on 16 vCPUs (AMD EPYC).", "HSE06 single point, in our DFT code (97 atoms): 127 s on 16 vCPUs (AMD EPYC).", "r²SCAN single points that test a closed shell against spin-polarised states, in our DFT code (193 atoms): 680 s on 16 vCPUs (AMD EPYC).", "r²SCAN and HSE06 single points that test a closed shell against spin-polarised states, in our DFT code, 2 runs (97 atoms): 793 to 865 s each on 16 vCPUs (AMD EPYC)."]}